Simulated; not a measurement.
{"formula": "Y2IrAuAl4", "space_group": "Amm2", "property": "relaxed structure and formation energy", "method": {"name": "r²SCAN", "program": "our DFT code", "known_error": "On alloys and other crystals with few anions or none in our tests, it missed measured formation enthalpies by 0.05 eV per atom and volumes by 1.5% on average. Its competing phases and elements may have used any of our builds. Put on one zero, their energies agreed within 0.13 meV per atom in nine of ten, but about one magnetic run in fifty ended in another state."}, "notes": ["A learned potential took the relaxation's first steps, and DFT finished it. No distortion of lower symmetry was looked for, except any that an order of spins or orbitals brings, so the crystal may be unstable against one.", "The values with spin–orbit coupling rest on a further run, with no atom moved. All the others leave it out. In our tests on six compounds, our DFT code and VASP differed by 0.01 eV per atom on average in the coupling's effect on the formation energy.", "The hull is built from a list of measured and predicted phases of these elements, in the same method. Most of those were relaxed by a learned potential and then loosely by DFT, which in a few left the potential's cell as it was.", "In our tests the cohesive energies of 22 transition metals missed by 0.4 eV per atom on average, and a compound carries its elements' errors in proportion.", "The states at the Fermi level are averaged over about 0.1 eV.", "A label such as Y1 counts that element's sites, in the structure's order.", "The formation energy is relative to hcp Y (ferromagnetic in r²SCAN, unlike the real metal; the moments lower that metal by about 40 meV per Y atom), fcc Ir, fcc Au and fcc Al.", "Our list of phases has no other structure of this formula, so none was compared."], "values": {"formation_energy_eV_per_atom": -0.849, "energy_above_hull_meV_per_atom": 50, "cohesive_energy_eV_per_atom": 4.99, "band_gap_eV": 0.0, "states_at_fermi_level_per_eV_per_atom": 0.35, "unenhanced_sommerfeld_coefficient_mJ_per_K2_per_mol_of_atoms": 0.82, "density_g_per_cm3": 7.29, "volume_Å3_per_atom": 19.21, "magnetic_order": "none", "formation_energy_with_spin_orbit_eV_per_atom": -0.861, "band_gap_with_spin_orbit_eV": 0.0, "states_at_fermi_level_with_spin_orbit_per_eV_per_atom": 0.36, "dimensions_of_bonding": 3, "is_polar": true, "nearest_neighbours_Å": {"Ir–Al": 2.55, "Au–Al": 2.61, "Y–Ir": 2.9, "Y–Au": 2.94}, "neighbours": {"Y1": "3 Ir (1 at 2.90 and 2 at 3.12 Å), 10 Al (4 at 3.08, 2 at 3.23 and 4 at 3.36 Å) and 2 Y at 3.78 Å", "Y2": "3 Au (1 at 2.94 and 2 at 3.09 Å), 10 Al (4 at 3.14, 2 at 3.25 and 4 at 3.41 Å), 2 Y at 3.78 Å and 2 Ir at 3.78 Å", "Ir": "6 Al (2 at 2.55 and 4 at 2.59 Å) and 3 Y (1 at 2.90 and 2 at 3.12 Å)", "Au": "6 Al (2 at 2.61 and 4 at 2.64 Å) and 3 Y (1 at 2.94 and 2 at 3.09 Å)", "Al1": "2 Ir at 2.59 Å, 1 Au at 2.61 Å, 4 Al (1 at 2.64, 2 at 3.10 and 1 at 3.15 Å) and 5 Y (2 at 3.14, 1 at 3.23 and 2 at 3.36 Å)", "Al2": "1 Ir at 2.55 Å, 2 Au at 2.64 Å, 4 Al (1 at 2.82, 2 at 3.10 and 1 at 3.15 Å) and 5 Y (2 at 3.08, 1 at 3.25 and 2 at 3.41 Å)"}, "lowest_mixture_of_other_formulas": [{"formula": "Y2Ir3Al9", "space_group": "Cmcm", "share_of_atoms": 0.438, "formation_energy_eV_per_atom": -0.941, "structure_is_from": "the Materials Project"}, {"formula": "YAuAl", "space_group": "Pnma", "share_of_atoms": 0.375, "formation_energy_eV_per_atom": -0.885, "structure_is_from": "the Materials Project"}, {"formula": "Y2IrAl3", "space_group": "P6_3/mmc", "share_of_atoms": 0.188, "formation_energy_eV_per_atom": -0.832, "structure_is_from": "OQMD"}], "energy_above_that_mixture_meV_per_atom": 50}, "structure": {"cell": {"a": 6.982, "b": 4.246, "c": 10.37}, "sites": [["Y", "2a", 0, 0, 0], ["Y", "2b", 0.5, 0, 0.1392], ["Ir", "2a", 0, 0, 0.2801], ["Au", "2b", 0.5, 0, 0.8561], ["Al", "4c", 0.1891, 0, 0.7161], ["Al", "4c", 0.2983, 0, 0.4213]], "relaxed_in": "r²SCAN", "before_relaxation": {"source": "a calculated one from the Open Quantum Materials Database", "space_group": "Amm2", "cell": {"a": 7.016, "b": 4.265, "c": 10.379}, "sites": [["Y", "2a", 0, 0, 0], ["Y", "2b", 0.5, 0, 0.1411], ["Ir", "2a", 0, 0, 0.2822], ["Au", "2b", 0.5, 0, 0.8567], ["Al", "4c", 0.1895, 0, 0.7139], ["Al", "4c", 0.2979, 0, 0.4267]]}}, "notes_on_the_results": {"notes": ["No lower state came from starting with parallel spins."]}, "run_times": {"relaxation_and_ground_state": ["The learned potential PET-MAD, first guess at the structure, which DFT may not use (8 atoms): 16 s on 4 vCPUs (AMD EPYC).", "Our DFT code, r²SCAN single point, 5 runs (8 atoms): from 12 s (240 k-points, light settings) to 21 s (240 k-points, spin-polarised, light settings) on 4 vCPUs (AMD EPYC), summing to 87 s.", "Our DFT code, r²SCAN relaxation, 2 runs (8 atoms): 12 s (240 k-points, 7 steps) and 15 s (576 k-points, 5 steps) on 16 vCPUs (AMD EPYC).", "Our DFT code, r²SCAN single point with band energies (8 atoms, 288 k-points, bands at 244 k-points): 11 s on 16 vCPUs (AMD EPYC).", "Our DFT code, r²SCAN single point with density of states (8 atoms, 144 k-points, 1,152-point k-mesh for the density of states): 10 s on 16 vCPUs (AMD EPYC).", "Our DFT code, r²SCAN+SOC single point with density of states (8 atoms, 144 k-points, 1,152-point k-mesh for the density of states): 27 s on 16 vCPUs (AMD EPYC).", "Together these used 27 vCPU-minutes."]}}